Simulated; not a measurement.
{"series": "Interstitial O at the 30° Shockley partial in diamond-cubic elements", "what_changes": "the host", "about": "These values are gathered from the members' own records, and the series may have further members that aren't given here. A pair of members is compared in the methods that have both. The methods disagree on it if two put it in opposite orders, each by more than any stated margin, and it's otherwise too close to tell if one is within that margin. Signs are counted likewise. A percentage is null where the mean size is within the margin. Agreement between methods doesn't show that they're right.", "quantities": [{"quantity": "the binding energy at the best place found, with the Fermi level at mid-gap unless a note says otherwise, in eV (positive for attraction)", "methods_and_checks": ["Plane-wave PAW DFT, on periodic arrays of dislocations 1 to 4 nm apart. r²SCAN relaxed the structures, and the other methods are single points. This kind of calculation missed its small check against measurements. In Si, r²SCAN binds neutral O 44% and neutral B 90% more strongly than measured, and neutral Au 53% more weakly, though measurements average over sites. A weaker check of sites, mostly against images of nitride alloys, passed with 9 of 10: in eight cases in GaN, AlN and diamond (four from one experiment) r²SCAN puts the solute on the observed side of the core, as its size alone would, and in GaN it picks the dislocation that gathers more Al, but not the one that gathers more Mg. Binding energies in other hosts, and the charge levels, are unchecked."], "members": [{"member": "diamond", "r²SCAN": 5.0, "HSE06": 4.97, "dielectric-dependent r²SCAN hybrid": 5.06}, {"member": "Si", "note": "Its record lists doubts.", "r²SCAN": 0.92, "HSE06": 0.93, "dielectric-dependent r²SCAN hybrid": 0.94}, {"member": "Ge", "note": "Its record lists doubts.", "r²SCAN": 0.81, "HSE06": 0.83, "dielectric-dependent r²SCAN hybrid": 0.83}], "agreement": {"margin": 0.03, "all methods": {"on_each_member's_sign": {"agree": 3, "disagree": 0}, "on_each_pair's_order": {"agree": 3, "disagree": 0}}, "HSE06 against r²SCAN": {"on_each_member's_sign": {"agree": 3, "disagree": 0}, "on_each_pair's_order": {"agree": 3, "disagree": 0}, "mean_difference": 0.0, "mean_absolute_difference_as_percent_of_the_mean_size": 0.9, "mean_absolute_difference_in_changes_between_members_as_percent_of_their_mean_size": 1.2}, "dielectric-dependent r²SCAN hybrid against r²SCAN": {"on_each_member's_sign": {"agree": 3, "disagree": 0}, "on_each_pair's_order": {"agree": 3, "disagree": 0}, "mean_difference": 0.0333, "mean_absolute_difference_as_percent_of_the_mean_size": 1.5, "mean_absolute_difference_in_changes_between_members_as_percent_of_their_mean_size": 1.0}}}]}